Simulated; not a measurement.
{"formula": "Sc4RhPd2Zn", "space_group": "R-3m", "property": "relaxed structure and formation energy", "method": {"name": "r²SCAN", "program": "dft", "known_error": "On alloys and other crystals with few anions or none in our tests, it missed measured formation enthalpies by 0.05 eV per atom and volumes by 1.5% on average. Its competing phases and elements may have used any of our builds. Put on one zero, their energies agreed within 0.13 meV per atom in nine of ten, but about one magnetic run in fifty ended in another state."}, "notes": ["A learned potential took the relaxation's first steps, and DFT finished it. No distortion of lower symmetry was looked for, except any that an order of spins or orbitals brings, so the crystal may be unstable against one.", "The hull is built from a list of measured and predicted phases of these elements, in the same method. Most of those were relaxed by a learned potential and then loosely by DFT, which in a few left the potential's cell as it was.", "In our tests the cohesive energies of 22 transition metals missed by 0.4 eV per atom on average, and a compound carries its elements' errors in proportion.", "The states at the Fermi level are averaged over about 0.1 eV.", "A label such as Sc1 counts that element's sites, in the structure's order.", "Our list of phases has no other structure of this formula, so none was compared."], "values": {"formation_energy_eV_per_atom": -0.815, "energy_above_hull_meV_per_atom": 13, "cohesive_energy_eV_per_atom": 4.72, "band_gap_eV": 0.0, "states_at_fermi_level_per_eV_per_atom": 0.56, "unenhanced_sommerfeld_coefficient_mJ_per_K2_per_mol_of_atoms": 1.33, "density_g_per_cm3": 6.58, "volume_Å3_per_atom": 17.71, "magnetic_order": "none", "dimensions_of_bonding": 3, "is_polar": false, "nearest_neighbours_Å": {"Sc–Rh": 2.78, "Sc–Pd": 2.8, "Sc–Zn": 2.87}, "neighbours": {"Sc1": "1 Rh at 2.78 Å, 4 Pd (3 at 2.82 and 1 at 2.91 Å), 3 Zn at 2.87 Å and 6 Sc (3 at 3.28 and 3 at 3.37 Å)", "Sc2": "4 Pd (1 at 2.80 and 3 at 2.87 Å), 3 Rh at 2.82 Å, 1 Zn at 2.91 Å and 6 Sc (3 at 3.22 and 3 at 3.28 Å)", "Rh": "8 Sc (2 at 2.78 and 6 at 2.82 Å) and 6 Pd at 3.29 Å", "Pd": "8 Sc at 2.80 to 2.91 Å, 3 Zn at 3.28 Å and 3 Rh at 3.29 Å", "Zn": "8 Sc (6 at 2.87 and 2 at 2.91 Å) and 6 Pd at 3.28 Å"}, "lowest_mixture_of_other_formulas": [{"formula": "Sc3Pd2Zn", "space_group": "P4/mmm", "share_of_atoms": 0.75, "formation_energy_eV_per_atom": -0.746, "structure_is_from": "OQMD"}, {"formula": "ScRh", "space_group": "Pm-3m", "share_of_atoms": 0.25, "formation_energy_eV_per_atom": -1.075, "structure_is_from": "the Materials Project"}], "energy_above_that_mixture_meV_per_atom": 13}, "structure": {"cell": {"a": 4.639, "c": 22.803}, "sites": [["Sc", "6c", 0, 0, 0.1219], ["Sc", "6c", 0, 0, 0.3725], ["Rh", "3a", 0, 0, 0], ["Pd", "6c", 0, 0, 0.2495], ["Zn", "3b", 0, 0, 0.5]], "relaxed_in": "r²SCAN", "before_relaxation": {"source": "a calculated one from the Alexandria database", "space_group": "R-3m", "cell": {"a": 4.663, "c": 22.946}, "sites": [["Sc", "6c", 0, 0, 0.1217], ["Sc", "6c", 0, 0, 0.3723], ["Rh", "3a", 0, 0, 0], ["Pd", "6c", 0, 0, 0.2491], ["Zn", "3b", 0, 0, 0.5]]}}, "notes_on_the_results": {"notes": ["The formation energy is relative to hcp Sc (ferromagnetic in r²SCAN, unlike the real metal; the moments lower that metal by about 40 meV per Sc atom), fcc Rh, fcc Pd (ferromagnetic in r²SCAN, unlike the real metal; the moments lower that metal by about 10 meV per Pd atom) and hcp Zn.", "No lower state came from starting with parallel or opposed spins."]}, "run_times": {"relaxation_and_ground_state": ["The learned potential PET-MAD, first guess at the structure, which DFT may not use (8 atoms): 14 s on 4 vCPUs (AMD EPYC).", "r²SCAN single point, 11 runs: from 9 s (8 atoms, 256 k-points, light settings) to 28 s (16 atoms, 128 k-points, spin-polarised, light settings) on 4 vCPUs (AMD EPYC), summing to 2.9 min.", "r²SCAN relaxation (8 atoms, 256 k-points, 5 steps): 18 s on 4 vCPUs (AMD EPYC).", "r²SCAN single point with band energies (8 atoms, 392 k-points, bands at 154 k-points): 8 s on 16 vCPUs (AMD EPYC).", "Together these used 16 vCPU-minutes."]}}